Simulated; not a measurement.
{"formula": "K2ZnSi2O6", "space_group": "C222_1", "property": "elastic stiffness", "method": {"name": "r²SCAN, from the stresses under strains of about 1% with the atoms relaxed, at 0 K", "program": "dft", "known_error": "In our tests of r²SCAN on semiconductors and insulators without moments, the bulk modulus was typically 6% from the measured one (167 crystals), and the shear modulus 4%, mostly too high (57)."}, "notes": ["The constants are the independent ones, in Voigt's notation, with x along a and y in the plane of a and b.", "The first three moduli are a polycrystal's, as Hill's means of Reuss's and Voigt's bounds, and they give the sound speeds and the Debye temperature. The hydrostatic bulk modulus is a single crystal's, in the limit of zero pressure. The minimum conductivity is Cahill's estimate of what vibrations alone would carry in the same solid fully disordered, at high temperature, and isn't the crystal's.", "An elastically stable crystal can still have unstable vibrations.", "The remaining notes are on the crystal's structure and ground state.", "The gap in r²SCAN is typically 20 to 30% too narrow, by our tests."], "structure": {"cell": {"a": 6.297, "b": 9.543, "c": 10.438}, "sites": [["K", "8c", 0.1089, 0.1736, 0.4248], ["Zn", "4b", 0, 0.8057, 0.25], ["Si", "8c", 0.1528, 0.4835, 0.637], ["O", "4a", 0.4844, 0, 0], ["O", "4b", 0, 0.451, 0.25], ["O", "8c", 0.1385, 0.0794, 0.8765], ["O", "8c", 0.2006, 0.3208, 0.6644]], "relaxed_in": "r²SCAN", "starting_structure": "a measured one from the Crystallography Open Database"}, "values": {"bulk_modulus_GPa": 56.3, "shear_modulus_GPa": 32.1, "young_modulus_GPa": 80.9, "poisson_ratio": 0.26, "elastically_stable": true, "elastic_constants_GPa": {"C11": 58.9, "C12": 35.9, "C13": 38.9, "C22": 111, "C23": 39.2, "C33": 151, "C44": 31.3, "C55": 42.4, "C66": 27.6}, "density_g_per_cm3": 3.13, "hydrostatic_bulk_modulus_GPa": 51.8, "bulk_modulus_bounds_GPa": [51.8, 60.9], "shear_modulus_bounds_GPa": [30.2, 34.0], "universal_anisotropy_index": 0.81, "bulk_over_shear_modulus": 1.76, "young_moduli_along_x_y_z_GPa": [42.2, 86.9, 122], "linear_compressibilities_along_x_y_z_per_TPa": [13.1, 4.01, 2.22], "longitudinal_sound_speed_km_per_s": 5.63, "transverse_sound_speed_km_per_s": 3.2, "mean_sound_speed_km_per_s": 3.56, "debye_temperature_K": 437, "minimum_lattice_thermal_conductivity_W_per_m_K": 1.1}, "ground_state": {"method": "r²SCAN", "program": "dft", "energy_above_hull_meV_per_atom": 0, "magnetic_order": "none"}, "run_times": {"this_property": ["r²SCAN relaxation in a fixed cell for the elastic constants, 7 runs (22 atoms, 75 k-points): from 14 s (3 steps) to 37 s (6 steps) on 16 vCPUs (AMD EPYC), summing to 3.4 min."]}}